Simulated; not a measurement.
{"formula": "In2GeSe", "space_group": "I-42d", "property": "electric field gradients and quadrupole couplings", "method": {"name": "r²SCAN+rVV10", "program": "dft", "known_error": "In our tests on 74 crystals, 83 quadrupole couplings of various elements lay typically 10% from the measured ones, and within 25% four times in five, though small ones can be far off."}, "notes": ["The gradients are for atoms at rest. Vzz is the tensor's principal value of largest size. A coupling is the size of eQVzz/h, for the isotope's tabulated quadrupole moment Q (Stone, IAEA, INDC(NDS)-0833, 2021).", "Spin–orbit coupling is left out, which can move the gradients at and beside In. In our tests it moved some heavy elements' by next to nothing, and Bi's in Bi₂Se₃ by over half."], "caution": "The crystal's structure or ground state is in some doubt; see the notes after the results.", "values": {"sites": {"In": {"Vzz_1e21_V_per_m2": -22.6, "asymmetry": 0.42, "Vzz_axis": "at 33° to its shortest bond (to Ge)", "isotope": "115In", "quadrupole_coupling_size_MHz": 423, "highest_NQR_line_MHz": 69.4}, "Ge": {"Vzz_1e21_V_per_m2": -0.59, "asymmetry": 0.0, "isotope": "73Ge", "quadrupole_coupling_size_MHz": 2.82, "highest_NQR_line_MHz": 0.469}, "Se": {"Vzz_1e21_V_per_m2": 1.15, "asymmetry": 0.0}}}, "structure": {"cell": {"a": 6.122, "c": 12.458}, "sites": [["In", "8d", 0.2283, 0.25, 0.125], ["Ge", "4a", 0, 0, 0], ["Se", "4b", 0, 0, 0.5]], "relaxed_in": "r²SCAN+rVV10", "starting_structure": "a calculated one from the Alexandria database"}, "ground_state": {"method": "r²SCAN+rVV10", "program": "dft", "energy_above_hull_meV_per_atom": 15, "magnetic_order": "none"}, "notes_on_the_results": {"notes": ["By Löwdin's projections, In's p orbital along the axis of Vzz holds 0.68 electrons, and the two across it 0.46 each on average. These counts move charge from anions to cations, so they compare only between sites with like neighbours, and to about 0.03 electron. In our tests such counts followed large changes of a gradient, but not always those of about 10%.", "The remaining notes are on the crystal's structure and ground state.", "In r²SCAN+rVV10, a gap as narrow as this crystal's is often half the real one, or less."]}, "run_times": {"this_property": ["r²SCAN+rVV10 single point with electric field gradients (8 atoms, 200 k-points): 28 s on 4 vCPUs (AMD EPYC).", "r²SCAN+rVV10 single point (8 atoms, 200 k-points): 22 s on 4 vCPUs (AMD EPYC).", "Together these used 3.3 vCPU-minutes."]}}